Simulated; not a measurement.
{"formula": "PbZrF6", "space_group": "Cmme", "property": "infrared spectrum", "method": {"name": "r²SCAN, from the harmonic vibrations at Γ and the Born charges", "program": "dft", "known_error": "In our tests of r²SCAN on 200 measured infrared and Raman lines of 41 crystals, half of the frequencies were within 1.6% and nine in ten within 7%, soft ones worst, but no intensity was compared with a measurement."}, "notes": ["By symmetry, the optical modes are 6Ag + 5B1g + 6B2g + 7B3g, seen in Raman spectra alone; 6B1u + 6B2u + 5B3u, seen in infrared spectra alone; and 4Au, seen in neither.", "Only a few kinds of bond are examined in naming a mode's motion, so it may also stretch others.", "The lines are at their harmonic, transverse frequencies, and a negative one is imaginary. Stability away from Γ wasn't calculated. Intensities are areas, averaged over directions and for a mole of the formula as it's written. A relative one has the largest as 100, and is null where symmetry forbids the line. Brackets give the direction of the field that is absorbed. Only the main shares of the kinetic energy are given.", "The values leave out spin–orbit coupling.", "The remaining notes are on the crystal's structure and ground state.", "The gap of a halide in r²SCAN is typically 25 to 35% too narrow, by our tests.", "With spin–orbit coupling a gap in r²SCAN is usually too narrow, so it needn't be nearer the real one than the gap without."], "caution": "Some of these results are doubtful; see the notes after them.", "values": {"infrared_active_lines": 17, "strongest_line_cm-1": 432, "its_intensity_km_per_mol": 873, "total_intensity_km_per_mol": 3466, "highest_polar_longitudinal_frequency_cm-1": 596, "lines": [{"frequency_cm-1": -28, "symmetry": "B3g", "relative_intensity": null, "raman_active": true, "kinetic_energy": "F 100%"}, {"frequency_cm-1": 55, "symmetry": "B3g", "relative_intensity": null, "raman_active": true, "kinetic_energy": "Pb 98%"}, {"frequency_cm-1": 57, "symmetry": "B1g", "relative_intensity": null, "raman_active": true, "kinetic_energy": "F 98%"}, {"frequency_cm-1": 64, "symmetry": "B3u (∥ a)", "relative_intensity": 12, "raman_active": false, "kinetic_energy": "Pb 48%, F 33%, Zr 19%"}, {"frequency_cm-1": 67, "symmetry": "Ag", "relative_intensity": null, "raman_active": true, "kinetic_energy": "Pb 100%"}, {"frequency_cm-1": 82, "symmetry": "B2g", "relative_intensity": null, "raman_active": true, "kinetic_energy": "Pb 88%"}, {"frequency_cm-1": 94, "symmetry": "B1u (∥ c)", "relative_intensity": 16, "raman_active": false, "kinetic_energy": "F 53%, Pb 39%"}, {"frequency_cm-1": 95, "symmetry": "B2u (∥ b)", "relative_intensity": 28, "raman_active": false, "kinetic_energy": "F 48%, Pb 44%"}, {"frequency_cm-1": 126, "symmetry": "B3u (∥ a)", "relative_intensity": 0, "raman_active": false, "kinetic_energy": "F 93%"}, {"frequency_cm-1": 135, "symmetry": "Ag", "relative_intensity": null, "raman_active": true, "kinetic_energy": "F 100%"}, {"frequency_cm-1": 149, "symmetry": "B1u (∥ c)", "relative_intensity": 10, "raman_active": false, "kinetic_energy": "F 93%"}, {"frequency_cm-1": 151, "symmetry": "B2u (∥ b)", "relative_intensity": 4, "raman_active": false, "kinetic_energy": "F 99%"}, {"frequency_cm-1": 156, "symmetry": "B2g", "relative_intensity": null, "raman_active": true, "kinetic_energy": "F 84%, Zr 16%"}, {"frequency_cm-1": 162, "symmetry": "B1g", "relative_intensity": null, "raman_active": true, "kinetic_energy": "Zr 68%, F 32%"}, {"frequency_cm-1": 168, "symmetry": "B1g", "relative_intensity": null, "raman_active": true, "kinetic_energy": "F 100%"}, {"frequency_cm-1": 183, "symmetry": "B3u (∥ a)", "relative_intensity": 57, "raman_active": false, "kinetic_energy": "F 54%, Zr 46%", "motion": "stretches Zr–F"}, {"frequency_cm-1": 185, "symmetry": "B2g", "relative_intensity": null, "raman_active": true, "kinetic_energy": "F 64%, Zr 27%"}, {"frequency_cm-1": 188, "symmetry": "B1u (∥ c)", "relative_intensity": 0, "raman_active": false, "kinetic_energy": "F 86%"}, {"frequency_cm-1": 190, "symmetry": "Au", "relative_intensity": null, "raman_active": false, "kinetic_energy": "F 100%"}, {"frequency_cm-1": 192, "symmetry": "B2u (∥ b)", "relative_intensity": 1, "raman_active": false, "kinetic_energy": "F 88%"}, {"frequency_cm-1": 207, "symmetry": "B3g", "relative_intensity": null, "raman_active": true, "kinetic_energy": "F 96%"}, {"frequency_cm-1": 217, "symmetry": "B2g", "relative_intensity": null, "raman_active": true, "kinetic_energy": "F 80%, Zr 18%"}, {"frequency_cm-1": 218, "symmetry": "B3g", "relative_intensity": null, "raman_active": true, "kinetic_energy": "F 75%, Zr 24%"}, {"frequency_cm-1": 220, "symmetry": "Au", "relative_intensity": null, "raman_active": false, "kinetic_energy": "F 100%"}, {"frequency_cm-1": 247, "symmetry": "Ag", "relative_intensity": null, "raman_active": true, "kinetic_energy": "F 100%"}, {"frequency_cm-1": 282, "symmetry": "Ag", "relative_intensity": null, "raman_active": true, "kinetic_energy": "F 100%"}, {"frequency_cm-1": 298, "symmetry": "B1u (∥ c)", "relative_intensity": 5, "raman_active": false, "kinetic_energy": "F 79%, Zr 20%"}, {"frequency_cm-1": 301, "symmetry": "B2u (∥ b)", "relative_intensity": 3, "raman_active": false, "kinetic_energy": "F 89%"}, {"frequency_cm-1": 304, "symmetry": "B3g", "relative_intensity": null, "raman_active": true, "kinetic_energy": "Zr 55%, F 44%"}, {"frequency_cm-1": 323, "symmetry": "B2u (∥ b)", "relative_intensity": 14, "raman_active": false, "kinetic_energy": "F 78%, Zr 21%"}, {"frequency_cm-1": 334, "symmetry": "Au", "relative_intensity": null, "raman_active": false, "kinetic_energy": "F 100%", "motion": "stretches Zr–F"}, {"frequency_cm-1": 349, "symmetry": "B1u (∥ c)", "relative_intensity": 32, "raman_active": false, "kinetic_energy": "F 77%, Zr 22%"}, {"frequency_cm-1": 355, "symmetry": "B1g", "relative_intensity": null, "raman_active": true, "kinetic_energy": "F 85%", "motion": "stretches Zr–F"}, {"frequency_cm-1": 376, "symmetry": "B2g", "relative_intensity": null, "raman_active": true, "kinetic_energy": "F 92%", "motion": "stretches Zr–F"}, {"frequency_cm-1": 379, "symmetry": "B3u (∥ a)", "relative_intensity": 27, "raman_active": false, "kinetic_energy": "F 96%", "motion": "stretches Zr–F"}, {"frequency_cm-1": 416, "symmetry": "B1g", "relative_intensity": null, "raman_active": true, "kinetic_energy": "F 85%", "motion": "stretches Zr–F"}, {"frequency_cm-1": 417, "symmetry": "B3g", "relative_intensity": null, "raman_active": true, "kinetic_energy": "F 89%", "motion": "stretches Zr–F"}, {"frequency_cm-1": 432, "symmetry": "B2u (∥ b)", "relative_intensity": 100, "raman_active": false, "kinetic_energy": "F 71%, Zr 28%", "motion": "stretches Zr–F"}, {"frequency_cm-1": 438, "symmetry": "B3u (∥ a)", "relative_intensity": 13, "raman_active": false, "kinetic_energy": "F 97%", "motion": "stretches Zr–F"}, {"frequency_cm-1": 441, "symmetry": "B2g", "relative_intensity": null, "raman_active": true, "kinetic_energy": "F 76%, Zr 24%", "motion": "stretches Zr–F"}, {"frequency_cm-1": 448, "symmetry": "B3g", "relative_intensity": null, "raman_active": true, "kinetic_energy": "F 95%", "motion": "stretches Zr–F"}, {"frequency_cm-1": 452, "symmetry": "Ag", "relative_intensity": null, "raman_active": true, "kinetic_energy": "F 100%"}, {"frequency_cm-1": 455, "symmetry": "B1u (∥ c)", "relative_intensity": 74, "raman_active": false, "kinetic_energy": "F 84%, Zr 16%", "motion": "stretches Zr–F"}, {"frequency_cm-1": 556, "symmetry": "Au", "relative_intensity": null, "raman_active": false, "kinetic_energy": "F 100%", "motion": "stretches Zr–F"}, {"frequency_cm-1": 558, "symmetry": "Ag", "relative_intensity": null, "raman_active": true, "kinetic_energy": "F 100%", "motion": "stretches Zr–F"}]}, "structure": {"cell": {"a": 7.542, "b": 11.221, "c": 5.334}, "sites": [["Pb", "4g", 0, 0.25, 0.4686], ["Zr", "4a", 0.25, 0, 0], ["F", "8m", 0, 0.0701, 0.1616], ["F", "16o", 0.1871, 0.1281, 0.7441]], "relaxed_in": "r²SCAN", "starting_structure": "a calculated one from the Materials Project"}, "ground_state": {"method": "r²SCAN", "program": "dft", "energy_above_hull_meV_per_atom": 0, "magnetic_order": "none"}, "notes_on_the_results": {"notes": ["The Born charges, as means over directions and each element's atoms, are 3.37 for Pb, 5.11 for Zr and −1.41 for F. A line's dipole needn't follow from the mean Born charges, since their principal values run from −2.73 to −0.59 for F.", "The lowest vibration at Γ, at 28i cm⁻¹, is too near zero to tell whether the crystal would distort."]}, "run_times": {"this_property": ["r²SCAN DFPT Γ-point phonons, permittivity and Born charges with their ground state (16 atoms, 54 k-points, further k-points of its own for the field's response): 28 s on 16 vCPUs (AMD EPYC)."]}}